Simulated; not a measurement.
{"what": "Decomposition of SiH3N(C(CH3)(NCH3))(CH3) in the gas", "formula": "SiC4H12N2", "abbreviations": {"HMe-amd": "N,N'-dimethylacetamidine, C4H10N2"}, "about": "The first step by which one uncharged molecule falls into two, in the gas, which competes with atomic layer deposition. Routes of several steps, chains of radicals, reactions between molecules and those on surfaces weren't searched, and any of them can be far faster. The molecule is a precursor, a co-reactant or a possible by-product of a cycle that deposits a conductor, and may never have been made. Formulas show which atoms are joined, and no multiple bonds.", "method": {"program": "The DFT code, in Gaussian basis sets, with all electrons and scalar relativity (X2C), but for the values that are marked as in plane waves.", "search": "The learned potential OrbMol-v2 searched each species' shapes, conformers and spins. It also ranked the breaking of every bond outside a ring, and the usual eliminations, in which an atom or group moves through a ring of up to six to another that then leaves. It sought the saddles of up to six with low products. DFT followed the loss of each ligand from a metal, and what the potential found likeliest of the rest. Retro-ene steps, those that break two bonds of a ring, and most within one alkyl group weren't searched.", "structures": "The lowest few forms of each low spin, and the saddles, were relaxed in PBE0-D3(BJ), which also gave the harmonic vibrations. That used x2c-TZVPPall on C and H, and the energies' basis on other atoms.", "energies": "Single points on those structures, each with a search for lower electronic states, in x2c-TZVPPall (quadruple zeta from K on) with added diffuse functions, and with no counterpoise correction. Open shells are unrestricted, and so is a singlet where that lowers it. Each species has the spin that is lowest in ωB97M-V, which is the main method, and a saddle has the molecule's. ωB97M(2) is a double hybrid, which can fail badly for a partly filled d shell.", "CCSD(T)": "On restricted Hartree–Fock orbitals, in x2c-TZVPPall, plus MP2's change on going to x2c-QZVPPall with added diffuse functions. Hf to Hg instead have cc-pwCVTZ-PP and cc-pwCVQZ-PP, with core potentials. The valence is correlated, with any shells just under it. It isn't extrapolated to a complete basis.", "plane_waves": "Four functionals that are used on metals' surfaces are shown for comparison, and enter no rate. They are PAW single points on the same structures and spins, with 10 Å or more between periodic images, and cutoffs centred on 510 or 570 eV. RPBE has no dispersion, and optB88-vdW is close kin to rev-vdW-DF2, so their agreement shows little.", "thermal_terms": "An ideal gas of rigid rotors with unscaled harmonic vibrations, in one conformer. The entropy of modes under about 100 cm⁻¹ is damped by Grimme's formula. All the methods share these terms, and the spin–orbit shift.", "charges_and_bond_orders": "Intrinsic charges come from the DFT code's own form of intrinsic atomic orbitals, and bond orders are Wiberg–Mayer indices in similar orbitals.", "rates": "A channel with a saddle has transition-state theory's rate, with no tunnelling. One without is a rough ceiling, as no path was calculated: the equilibrium constant, times the rate at which its products would rejoin at every collision of hard spheres 5 Å across. That ceiling and kT/h cap every channel. A barrier to rejoining, a change of spin or the need to line up can make the real rate lower by powers of ten. Each is then slowed to 100 Pa of N2 by Lindemann and Hinshelwood's formula, with strong collisions and harmonic states. They're forward rates alone, and an error of 10 kJ/mol changes one 8-fold at 300 °C. The shared entropies' error can be tenfold too, and isn't in the spread."}, "check_against_measurements": "A check on 9 measured activation energies (of β-hydride elimination from alkyls of B, Al and Ga, and of the decay of SiH4, Si2H6 and GeH4) missed its marks, as only 5 gave a saddle in PBE0. With ωB97M-V added for such saddles, 9 of the same cases give one, and ωB97M-V is off by a mean of 10 kJ/mol (6.3%), and most on Si2H6, whose saddle lies under its products. Its changes between like molecules are 83% off, and too few are clear for a verdict. On 36 measured main-group bond enthalpies (nearly all to H, halogens or alkyls, and none of them to Ga or In), ωB97M-V is off by a mean of 10 kJ/mol (3.1%), and passes the marks that were set beforehand. Those had too few cases like this molecule's fastest channel to check it. Against 5 measured rates of silanes' and aluminium alkyls' eliminations at high pressure, the rates were off by a mean factor of 18.1 in ωB97M-V, 19.8 in PBE0-D3(BJ) and 86.0 in r²SCAN-D4. As free-energy barriers, in ωB97M-V, 8 differences between them of over 0.2 eV (0.68 on average) were 29% off, and 100% had the right sign. So ωB97M-V missed our pass mark (tenfold, with differences under 50% off and 85% right in sign). No transition metal's rate was checked, nor the slowing at low pressure.", "searched": {"starts_of_the_molecule": 44, "channels_ranked_by_the_learned_potential": 14, "saddles_sought": 4, "saddles_that_it_found": 3}, "doubts": ["A molecule with a ring or a multiple bond often falls apart fastest by a shift of hydrogen, a retro-ene step or its ring's opening, which the total lacks.", "Some of these results are doubtful; see the notes after them."], "channels": [{"reaction": "SiH3N(C(CH3)(NCH3))(CH3) → HMe-amd + SiH2", "how": "N and H join and leave the same Si", "products_less_the_molecule": {"enthalpy_at_298_K_kJ_per_mol": {"ωB97M-V": 269.7, "PBE0-D3(BJ)": 282.4, "r²SCAN-D4": 290.1, "ωB97M(2)": 275.7, "CCSD(T)": 273.2}, "agreement": "They agree on its sign, and span 20 kJ/mol, or 8% of ωB97M-V's.", "the_same_in_plane_waves": {"rev-vdW-DF2": 267.2, "r²SCAN+rVV10": 293.0, "optB88-vdW": 270.3, "RPBE": 239.8}, "PBE0-D3(BJ)_entropy_at_298_K_and_1_bar_J_per_mol_K": 158}, "saddle": {"notes": "It's the lowest of 32 tries with the learned potential, refined in PBE0-D3(BJ). Only the potential's own saddle, which lies close by, was followed downhill to both sides. In ωB97M-V's enthalpy it lies below the separate products.", "over_the_molecule": {"enthalpy_at_298_K_kJ_per_mol": {"ωB97M-V": 147.1, "PBE0-D3(BJ)": 126.3, "r²SCAN-D4": 123.8, "ωB97M(2)": 147.4, "CCSD(T)": 146.8}, "agreement": "They agree on its sign, and span 24 kJ/mol, or 16% of ωB97M-V's.", "the_same_in_plane_waves": {"rev-vdW-DF2": 114.7, "r²SCAN+rVV10": 124.7, "optB88-vdW": 121.7, "RPBE": 115.8}, "PBE0-D3(BJ)_entropy_at_298_K_and_1_bar_J_per_mol_K": -6}, "in_PBE0-D3(BJ)": {"imaginary_wavenumber_cm⁻¹": 1372, "breaking": [{"bond": "Si–N", "length_Å": 2.769, "PBE0_order": 0.18}, {"bond": "Si–H", "length_Å": 1.747, "PBE0_order": 0.57}], "forming": [{"bond": "N–H", "length_Å": 1.34, "PBE0_order": 0.37}], "atoms_Å": "C 0.000 0.000 0.000; H -1.010 -0.129 0.382; H -0.056 -0.013 -1.093; H 0.349 0.990 0.315; N 0.826 -1.065 0.521; C 2.095 -1.215 0.098; C 2.640 -0.282 -0.935; H 2.102 -0.408 -1.877; H 3.697 -0.461 -1.114; H 2.505 0.754 -0.624; N 2.795 -2.182 0.615; C 4.149 -2.501 0.264; H 4.262 -2.766 -0.793; H 4.846 -1.687 0.490; H 4.459 -3.366 0.851; Si 0.290 -2.274 1.791; H -0.199 -1.360 2.880; H 1.936 -2.760 1.466; H -0.987 -2.783 1.184"}}, "ceiling_on_the_forward_rate_at_300_°C": {"log10_per_s_in_100_Pa_of_N2": {"ωB97M-V": -6.2, "PBE0-D3(BJ)": -7.4, "r²SCAN-D4": -8.1, "ωB97M(2)": -6.8, "CCSD(T)": -6.5}, "in_ωB97M-V": {"at_high_pressure": {"log10_per_s": -6.2, "Arrhenius_energy_kJ_per_mol": 270, "log10_of_the_prefactor_per_s": 18.4}, "log10_of_the_share_of_10_Pa_of_this_reactant_that_this_step_alone_would_split_at_equilibrium": -6.0}}}, {"reaction": "SiH3N(C(CH3)(NCH3))(CH3) → SiHN(C(CH3)(NCH3))(CH3) + H2", "how": "H and H join and leave the same Si", "products_less_the_molecule": {"enthalpy_at_298_K_kJ_per_mol": {"ωB97M-V": 115.7, "PBE0-D3(BJ)": 116.7, "r²SCAN-D4": 116.9, "ωB97M(2)": 117.6, "CCSD(T)": 117.3}, "agreement": "They agree on its sign, and span 2 kJ/mol, or 2% of ωB97M-V's.", "the_same_in_plane_waves": {"rev-vdW-DF2": 93.6, "r²SCAN+rVV10": 116.9, "optB88-vdW": 97.3, "RPBE": 86.3}, "PBE0-D3(BJ)_entropy_at_298_K_and_1_bar_J_per_mol_K": 124}, "saddle": {"notes": "It's the lowest of 32 tries with the learned potential, refined in PBE0-D3(BJ). It was followed downhill to both sides in PBE0-D3(BJ).", "over_the_molecule": {"enthalpy_at_298_K_kJ_per_mol": {"ωB97M-V": 239.4, "PBE0-D3(BJ)": 217.6, "r²SCAN-D4": 212.7, "ωB97M(2)": 245.6, "CCSD(T)": 240.8}, "agreement": "They agree on its sign, and span 33 kJ/mol, or 14% of ωB97M-V's.", "the_same_in_plane_waves": {"rev-vdW-DF2": 200.1, "r²SCAN+rVV10": 212.2, "optB88-vdW": 209.8, "RPBE": 200.8}, "PBE0-D3(BJ)_entropy_at_298_K_and_1_bar_J_per_mol_K": 5}, "in_PBE0-D3(BJ)": {"imaginary_wavenumber_cm⁻¹": 1222, "breaking": [{"bond": "Si–H", "length_Å": 1.526, "PBE0_order": 0.71}, {"bond": "Si–H", "length_Å": 1.764, "PBE0_order": 0.66}], "forming": [{"bond": "H–H", "length_Å": 1.187, "PBE0_order": 0.21}], "atoms_Å": "C 0.000 0.000 0.000; H -0.909 -0.500 -0.336; H 0.376 0.597 -0.837; H -0.277 0.684 0.810; N 0.943 -0.995 0.410; C 2.196 -0.789 0.761; C 2.951 0.487 0.719; H 3.988 0.311 0.435; H 2.953 0.954 1.708; H 2.501 1.186 0.016; N 2.663 -1.946 1.217; C 3.990 -2.216 1.684; H 4.709 -2.291 0.862; H 4.336 -1.451 2.384; H 3.983 -3.173 2.203; Si 1.069 -2.833 1.081; H 1.323 -3.917 2.124; H 2.064 -4.279 1.269; H 0.600 -3.564 -0.116"}}, "forward_rate_at_300_°C": {"log10_per_s_in_100_Pa_of_N2": {"ωB97M-V": -8.5, "PBE0-D3(BJ)": -6.5, "r²SCAN-D4": -6.1, "ωB97M(2)": -9.1, "CCSD(T)": -8.6}, "in_ωB97M-V": {"at_high_pressure": {"log10_per_s": -8.5, "Arrhenius_energy_kJ_per_mol": 243, "log10_of_the_prefactor_per_s": 13.7}, "log10_of_the_share_of_10_Pa_of_this_reactant_that_this_step_alone_would_split_at_equilibrium": -0.2}}}, {"reaction": "SiH3N(C(CH3)(NCH3))(CH3) → SiH3N(C(CH3)(N))(CH3) + CH3", "how": "a covalent bond breaks", "products_less_the_molecule": {"enthalpy_at_298_K_kJ_per_mol": {"ωB97M-V": 329.4, "PBE0-D3(BJ)": 324.3, "r²SCAN-D4": 297.9, "ωB97M(2)": 333.0, "CCSD(T)": 322.0}, "agreement": "They agree on its sign, and span 35 kJ/mol, or 11% of ωB97M-V's.", "the_same_in_plane_waves": {"rev-vdW-DF2": 331.9, "r²SCAN+rVV10": 299.9, "optB88-vdW": 321.0, "RPBE": 291.8}, "PBE0-D3(BJ)_entropy_at_298_K_and_1_bar_J_per_mol_K": 161}, "ceiling_on_the_forward_rate_at_300_°C": {"log10_per_s_in_100_Pa_of_N2": {"ωB97M-V": -11.3, "PBE0-D3(BJ)": -10.9, "r²SCAN-D4": -8.5, "ωB97M(2)": -11.7, "CCSD(T)": -10.7}, "in_ωB97M-V": {"at_high_pressure": {"log10_per_s": -11.3, "Arrhenius_energy_kJ_per_mol": 332, "log10_of_the_prefactor_per_s": 18.9}, "log10_of_the_share_of_10_Pa_of_this_reactant_that_this_step_alone_would_split_at_equilibrium": -8.7}}}, {"reaction": "SiH3N(C(CH3)(NCH3))(CH3) → SiH3NC(CH3)(NCH3) + CH3", "how": "a covalent bond breaks", "products_less_the_molecule": {"enthalpy_at_298_K_kJ_per_mol": {"ωB97M-V": 348.1, "PBE0-D3(BJ)": 338.2, "r²SCAN-D4": 307.8, "ωB97M(2)": 353.5, "CCSD(T)": 345.1}, "agreement": "They agree on its sign, and span 46 kJ/mol, or 13% of ωB97M-V's.", "the_same_in_plane_waves": {"rev-vdW-DF2": 334.5, "r²SCAN+rVV10": 310.6, "optB88-vdW": 325.5, "RPBE": 288.7}, "PBE0-D3(BJ)_entropy_at_298_K_and_1_bar_J_per_mol_K": 180}, "ceiling_on_the_forward_rate_at_300_°C": {"log10_per_s_in_100_Pa_of_N2": {"ωB97M-V": -12.3, "PBE0-D3(BJ)": -11.4, "r²SCAN-D4": -8.6, "ωB97M(2)": -12.8, "CCSD(T)": -12.0}, "in_ωB97M-V": {"at_high_pressure": {"log10_per_s": -12.3, "Arrhenius_energy_kJ_per_mol": 348, "log10_of_the_prefactor_per_s": 19.5}, "log10_of_the_share_of_10_Pa_of_this_reactant_that_this_step_alone_would_split_at_equilibrium": -9.1}}}, {"reaction": "SiH3N(C(CH3)(NCH3))(CH3) → CH3NC(CH3)NCH2 + SiH4", "how": "an elimination", "products_less_the_molecule": {"enthalpy_at_298_K_kJ_per_mol": {"ωB97M-V": 174.2, "PBE0-D3(BJ)": 185.1, "r²SCAN-D4": 175.5, "ωB97M(2)": 171.9, "CCSD(T)": 165.5}, "agreement": "They agree on its sign, and span 20 kJ/mol, or 11% of ωB97M-V's.", "the_same_in_plane_waves": {"rev-vdW-DF2": 161.7, "r²SCAN+rVV10": 179.0, "optB88-vdW": 159.7, "RPBE": 126.9}, "PBE0-D3(BJ)_entropy_at_298_K_and_1_bar_J_per_mol_K": 149}, "saddle": "In 48 tries the learned potential found no saddle that joins these, which doesn't show that there is none. It has no rate."}], "these_channels_together": {"conditions": "10 Pa of the vapour in 100 Pa of N2. In ωB97M-V at 300 °C the fastest is SiH3N(C(CH3)(NCH3))(CH3) → HMe-amd + SiH2, which has only a ceiling. It's for single molecules, with no oligomer counted.", "fastest_of_them_at_300_°C": {"ωB97M-V": "SiH3N(C(CH3)(NCH3))(CH3) → HMe-amd + SiH2", "PBE0-D3(BJ)": "SiH3N(C(CH3)(NCH3))(CH3) → SiHN(C(CH3)(NCH3))(CH3) + H2", "r²SCAN-D4": "SiH3N(C(CH3)(NCH3))(CH3) → SiHN(C(CH3)(NCH3))(CH3) + H2", "ωB97M(2)": "SiH3N(C(CH3)(NCH3))(CH3) → HMe-amd + SiH2", "CCSD(T)": "SiH3N(C(CH3)(NCH3))(CH3) → HMe-amd + SiH2"}, "log10_of_the_ceiling_on_the_forward_rate_per_s": {"100 °C": {"ωB97M-V": -19.4, "PBE0-D3(BJ)": -17.3, "r²SCAN-D4": -16.6, "ωB97M(2)": -20.2, "CCSD(T)": -19.8}, "200 °C": {"ωB97M-V": -11.4, "PBE0-D3(BJ)": -10.8, "r²SCAN-D4": -10.2, "ωB97M(2)": -12.1, "CCSD(T)": -11.8}, "300 °C": {"ωB97M-V": -6.2, "PBE0-D3(BJ)": -6.5, "r²SCAN-D4": -6.1, "ωB97M(2)": -6.8, "CCSD(T)": -6.5}, "400 °C": {"ωB97M-V": -2.6, "PBE0-D3(BJ)": -3.2, "r²SCAN-D4": -3.1, "ωB97M(2)": -3.0, "CCSD(T)": -2.8}}, "spread_across_methods_in_powers_of_ten": {"100 °C": 3.6, "200 °C": 1.8, "300 °C": 0.7, "400 °C": 0.7}, "°C_at_which_the_ceiling_on_the_forward_rate_reaches_0.01_per_s": {"ωB97M-V": 420, "PBE0-D3(BJ)": 445, "r²SCAN-D4": 440, "ωB97M(2)": 435, "CCSD(T)": 430}, "°C_at_which_SiH3N(C(CH3)(NCH3))(CH3) → HMe-amd + SiH2_alone_would_split_1%_of_10_Pa_of_its_reactant_at_equilibrium": {"ωB97M-V": 580, "PBE0-D3(BJ)": 620, "r²SCAN-D4": 645, "ωB97M(2)": 600, "CCSD(T)": 590}}, "species": [{"species": "SiH3N(C(CH3)(NCH3))(CH3)", "spin_in_ωB97M-V": "singlet", "in_PBE0-D3(BJ)": {"bond_lengths_Å": {"C–H": [1.09, 1.1], "C–N": [1.28, 1.37, 1.44], "C–C": [1.5], "Si–N": [1.76], "Si–H": [1.48, 1.5]}, "further_contact_that_closes_a_ring_Å": {"Si–N": 2.53}, "dipole_moment_D": 3.12, "highest_filled_level_eV": -6.31, "orbital_gap_eV": 5.96, "zero_point_energy_kJ_per_mol": 412.2, "entropy_at_298_K_J_per_mol_K": 409, "atoms_Å": "C 0.000 0.000 0.000; H -1.002 -0.360 -0.234; H 0.403 0.454 -0.913; H -0.107 0.794 0.749; N 0.794 -1.102 0.469; C 2.016 -0.963 0.814; C 2.825 0.294 0.802; H 3.702 0.181 0.161; H 3.189 0.525 1.805; H 2.237 1.135 0.443; N 2.602 -2.127 1.234; C 3.975 -2.203 1.665; H 4.675 -1.921 0.873; H 4.171 -1.569 2.536; H 4.195 -3.231 1.950; Si 1.445 -3.454 1.153; H 0.301 -3.328 2.086; H 2.284 -4.591 1.644; H 1.005 -3.803 -0.218"}}, {"species": "CH3", "spin_in_ωB97M-V": "doublet", "in_PBE0-D3(BJ)": {"bond_lengths_Å": {"C–H": [1.08]}, "atoms_Å": "C 0.000 0.000 0.000; H 0.208 0.568 0.894; H -0.318 -1.029 0.076; H 0.110 0.460 -0.970"}}, {"species": "SiH3N(C(CH3)(N))(CH3)", "spin_in_ωB97M-V": "doublet", "in_PBE0-D3(BJ)": {"bond_lengths_Å": {"C–H": [1.09], "C–C": [1.5], "C–N": [1.27, 1.38, 1.46], "Si–N": [1.74], "Si–H": [1.48, 1.49]}, "atoms_Å": "C 0.000 0.000 0.000; H -0.740 0.027 0.796; H -0.123 -0.927 -0.564; H -0.177 0.843 -0.672; C 1.380 0.077 0.591; N 1.510 0.130 1.849; N 2.457 0.084 -0.274; C 3.758 0.161 0.375; H 4.545 0.149 -0.376; H 3.898 -0.687 1.050; H 3.842 1.076 0.966; Si 2.297 0.064 -2.008; H 3.681 0.041 -2.533; H 1.587 1.265 -2.520; H 1.558 -1.135 -2.479"}}, {"species": "SiH3NC(CH3)(NCH3)", "spin_in_ωB97M-V": "doublet", "in_PBE0-D3(BJ)": {"bond_lengths_Å": {"C–H": [1.09, 1.1], "C–N": [1.29, 1.36, 1.43], "C–C": [1.5], "Si–N": [1.72], "Si–H": [1.48, 1.49]}, "atoms_Å": "C 0.000 0.000 0.000; H 0.682 -0.777 0.351; H -0.296 -0.172 -1.040; H 0.523 0.964 -0.002; N -1.187 0.134 0.776; C -1.249 -0.521 1.969; C -2.628 -0.541 2.566; H -2.711 -1.276 3.365; H -3.366 -0.753 1.792; H -2.865 0.445 2.972; N -0.182 -0.987 2.521; Si 0.125 -1.632 4.090; H -1.064 -1.807 4.974; H 0.769 -2.955 3.897; H 1.079 -0.716 4.766"}}, {"species": "HMe-amd", "spin_in_ωB97M-V": "singlet", "in_PBE0-D3(BJ)": {"bond_lengths_Å": {"C–H": [1.09, 1.1], "C–N": [1.27, 1.37, 1.44], "C–C": [1.5], "N–H": [1.0]}, "atoms_Å": "C 0.000 0.000 0.000; H 0.200 0.490 -0.953; H -0.749 0.607 0.527; H -0.468 -0.968 -0.223; N 1.232 -0.131 0.734; C 1.192 -0.668 1.888; C -0.049 -1.161 2.576; H 0.160 -1.574 3.563; H -0.527 -1.937 1.976; H -0.771 -0.349 2.683; N 2.356 -0.861 2.578; H 2.276 -1.028 3.563; C 3.595 -0.322 2.087; H 3.803 -0.719 1.093; H 3.566 0.769 2.000; H 4.399 -0.611 2.762"}}, {"species": "SiH2", "spin_in_ωB97M-V": "singlet", "in_PBE0-D3(BJ)": {"bond_lengths_Å": {"Si–H": [1.52]}, "atoms_Å": "Si 0.000 0.000 0.000; H 1.512 0.040 -0.197; H -0.111 -1.256 -0.858"}}, {"species": "SiHN(C(CH3)(NCH3))(CH3)", "spin_in_ωB97M-V": "singlet", "in_PBE0-D3(BJ)": {"bond_lengths_Å": {"C–H": [1.09], "C–N": [1.32, 1.43], "C–C": [1.48], "Si–N": [1.89], "Si–H": [1.53]}, "further_contact_that_closes_a_ring_Å": {"Si–N": 1.89}, "atoms_Å": "C 0.000 0.000 0.000; H -0.014 1.058 0.284; H 0.988 -0.393 0.238; H -0.128 -0.066 -1.084; N -0.986 -0.773 0.694; C -2.300 -0.656 0.576; C -3.030 0.273 -0.322; H -3.159 1.245 0.165; H -4.020 -0.115 -0.562; H -2.478 0.433 -1.248; N -2.832 -1.456 1.489; C -4.223 -1.576 1.807; H -4.814 -1.857 0.930; H -4.644 -0.655 2.225; H -4.347 -2.362 2.551; Si -1.153 -1.766 2.288; H -0.919 -3.137 1.653"}}, {"species": "H2", "spin_in_ωB97M-V": "singlet", "in_PBE0-D3(BJ)": {"bond_lengths_Å": {"H–H": [0.74]}, "atoms_Å": "H 0.000 0.000 0.000; H -0.017 0.678 -0.309"}}, {"species": "CH3NC(CH3)NCH2", "spin_in_ωB97M-V": "singlet", "in_PBE0-D3(BJ)": {"bond_lengths_Å": {"C–H": [1.09, 1.1], "C–N": [1.26, 1.41, 1.45], "C–C": [1.49]}, "atoms_Å": "C 0.000 0.000 0.000; H 0.338 0.836 0.622; H -0.428 0.242 -0.972; N 0.085 -1.205 0.350; C 0.632 -1.557 1.596; C -0.352 -1.574 2.720; H 0.131 -1.961 3.614; H -0.730 -0.567 2.913; H -1.211 -2.197 2.462; N 1.830 -1.924 1.765; C 2.731 -1.918 0.635; H 2.240 -2.145 -0.317; H 3.212 -0.939 0.535; H 3.522 -2.647 0.812"}}, {"species": "SiH4", "spin_in_ωB97M-V": "singlet", "in_PBE0-D3(BJ)": {"bond_lengths_Å": {"Si–H": [1.48]}, "atoms_Å": "Si 0.000 0.000 0.000; H 0.580 -1.203 -0.647; H -1.401 0.180 -0.455; H 0.023 -0.172 1.474; H 0.798 1.194 -0.371"}}], "relaxed_again_in_plane_waves": {"method": "From the same search, relaxed in rev-vdW-DF2 with the spin held, and with vibrations by finite differences. Its entropy is harmonic, at 1 bar, with softer modes raised to 50 cm⁻¹.", "species": [{"species": "SiH3N(C(CH3)(NCH3))(CH3)", "in_rev-vdW-DF2": {"spin": "singlet", "entropy_at_298_K_J_per_mol_K": 420, "wavenumbers_cm⁻¹_(imaginary_as_negative)": "32 70 90 110 122 177 217 299 316 332 424 529 531 646 666 684 826 894 933 946 960 1008 1043 1071 1105 1120 1136 1228 1339 1369 1396 1419 1426 1427 1447 1449 1459 1462 1634 2106 2167 2175 2884 2909 2928 2949 2953 3003 3004 3036 3060"}}]}, "notes_on_the_results": {"doubts": ["The total lacks SiH3N(C(CH3)(NCH3))(CH3) → CH3NC(CH3)NCH2 + SiH4, which has no rate but may be faster.", "In PBE0-D3(BJ), SiH3NC(CH3)(NCH3) has a rearranged form, with 1 Si–N bond broken, that is about 12 kJ/mol lower. The values are for the intact form."]}, "run_times": ["search over shapes, conformers and spins, with the learned potential OrbMol-v2, 10 runs (2 to 19 atoms): 11 to 133 s each on 4 vCPUs (AMD EPYC, Intel Xeon).", "rev-vdW-DF2 relaxations and vibrations in plane waves, in the DFT code (19 atoms): 1,279 s on 8 vCPUs (AMD EPYC).", "single points in four functionals in plane waves, in the DFT code, 14 runs (2 to 19 atoms): 44 to 264 s each on 8 vCPUs (AMD EPYC).", "PBE0-D3(BJ) relaxations and vibrations, in the DFT code, 2 runs (17 to 19 atoms): 85 to 125 s each on 8 vCPUs (AMD EPYC).", "single points in four functionals, with PBE0's charges and bond orders, in the DFT code, 4 runs (17 to 19 atoms): 82 to 105 s each on 8 vCPUs (AMD EPYC, Intel Xeon).", "survey of the ways to fall apart, with the learned potential OrbMol-v2 (19 atoms): 81 s on 4 vCPUs (AMD EPYC).", "CCSD(T) in a triple-zeta basis, and MP2 in a quadruple-zeta one, in the DFT code, 8 runs (14 to 19 atoms): 31 to 643 s each on 16 vCPUs (AMD EPYC).", "PBE0-D3(BJ) relaxations and vibrations, in the DFT code, 8 runs (2 to 16 atoms): 4 to 297 s each on 4 vCPUs (AMD EPYC).", "single points in four functionals, with PBE0's charges and bond orders, in the DFT code, 8 runs (2 to 16 atoms): 6 to 182 s each on 4 vCPUs (AMD EPYC).", "CCSD(T) in a triple-zeta basis, and MP2 in a quadruple-zeta one, in the DFT code, 4 runs (2 to 5 atoms): 3 to 4 s each on 4 vCPUs (AMD EPYC).", "search for a saddle point, with the learned potential OrbMol-v2, 4 runs (19 atoms): 236 to 431 s each on 4 vCPUs (AMD EPYC).", "PBE0-D3(BJ) saddle search and vibrations, in the DFT code, 2 runs (19 atoms): 105 to 255 s each on 8 vCPUs (AMD EPYC)."]}